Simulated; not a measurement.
{"series": "decomposition of an adsorbed fragment, as the site changes (reaction: Si₂H₅* → SiH₂* + SiH₃*; crystal: Ge; face: (001)-2×1; cover of the other sites: none; other atom's group: H)", "what_changes": "the site", "about": "These values are gathered from the members' own records, and the series may have further members that aren't given here. A pair of members is compared in the methods that have both. The methods disagree on it if two put it in opposite orders, each by more than any stated margin, and it's otherwise too close to tell if one is within that margin. Signs are counted likewise. A percentage is null where the mean size is within the margin. Agreement between methods doesn't show that they're right.", "quantities": [{"quantity": "the barrier from the lowest earlier minimum on the surface to the saddle, in eV"}, {"quantity": "the largest rise on the whole way from the reactants to the products, any desorption included, in eV"}, {"quantity": "the reaction energy, in eV", "methods_and_checks": ["Plane-wave PAW DFT on slabs in the DFT code, with no zero-point terms. A learned potential proposed the structures, r²SCAN+rVV10 converged them, and any other method is a single point on those. This sort of step missed our check against measurements. Against a barrier that we estimated from the measured lifetime of SiH₃ on Si(001) and an assumed prefactor, with zero-point terms added and the lowest of our mechanisms, r²SCAN+rVV10 was 0.34 eV too low (36% of its size). On the same structures the error was 0.34 eV (37%) in HSE06-D3(BJ), 0.53 eV (56%) in rev-vdW-DF2, 0.40 eV (43%) in RPBE. RPBE has no dispersion term, so can put a state that dispersion binds, as it does a large adsorbed molecule, far too high. The methods' agreement is therefore also counted without it."], "members": [{"member": "at neighbouring atoms of two dimers in one row (Ge–Si₂H₅ and Ge–H)", "note": "Its own record lists a doubt.", "r²SCAN+rVV10": -0.33, "HSE06-D3(BJ)": -0.25, "rev-vdW-DF2": 0.04, "RPBE": 0.06}, {"member": "at the two atoms of one dimer (Ge–Si₂H₅ and Ge–H)", "note": "Its own record lists a doubt.", "r²SCAN+rVV10": -0.4, "HSE06-D3(BJ)": -0.3, "rev-vdW-DF2": -0.23, "RPBE": -0.28}], "agreement": {"margin": 0.03, "all methods but RPBE": {"on_each_member's_sign": {"agree": 1, "disagree": 1}, "on_each_pair's_order": {"agree": 1, "disagree": 0}}, "all methods": {"on_each_member's_sign": {"agree": 1, "disagree": 1}, "on_each_pair's_order": {"agree": 1, "disagree": 0}}, "HSE06-D3(BJ) against r²SCAN+rVV10": {"on_each_member's_sign": {"agree": 2, "disagree": 0}, "on_each_pair's_order": {"agree": 1, "disagree": 0}, "mean_difference": 0.09, "mean_absolute_difference_as_percent_of_the_mean_size": 24.7, "mean_absolute_difference_in_changes_between_members_as_percent_of_their_mean_size": 28.6}, "rev-vdW-DF2 against r²SCAN+rVV10": {"on_each_member's_sign": {"agree": 1, "disagree": 1}, "on_each_pair's_order": {"agree": 1, "disagree": 0}, "mean_difference": 0.27, "mean_absolute_difference_as_percent_of_the_mean_size": 74.0, "mean_absolute_difference_in_changes_between_members_as_percent_of_their_mean_size": 285.7}, "RPBE against r²SCAN+rVV10": {"on_each_member's_sign": {"agree": 1, "disagree": 1}, "on_each_pair's_order": {"agree": 1, "disagree": 0}, "mean_difference": 0.255, "mean_absolute_difference_as_percent_of_the_mean_size": 69.9, "mean_absolute_difference_in_changes_between_members_as_percent_of_their_mean_size": 385.7}}}]}